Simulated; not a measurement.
{"formula": "Rb3NaSc2Cl9", "space_group": "P-3m1", "property": "magnetic ordering temperature, exchange couplings and magnons", "method": {"name": "r²SCAN linear response, with a classical Monte Carlo", "program": "The DFT code and UppASD 6.0.2"}, "notes": ["These values belong to the calculated collinear order, which may well not be the real one, and another order would have others.", "The spins are turned slightly, with all the electrons free to relax, and the energy is mapped on E = −Σ J e·e over pairs of unit vectors, so a positive J favours parallel spins.", "The Curie–Weiss temperature is much rougher than an ordering temperature, and can have the wrong sign where couplings compete.", "A coupling's neighbours are the number of such pairs that an atom of its first site has, on average.", "The remaining notes are on the crystal's structure and ground state.", "Without a U, r²SCAN+rVV10 can turn an insulating oxide or halide with moments into a metal.", "r²SCAN+rVV10 can give a metal moments that are too large, or that the real one lacks, and can choose the wrong order."], "caution": "Some of these results are doubtful; see the notes after them.", "structure": {"cell": {"a": 7.254, "c": 8.856}, "sites": [["Rb", "1a", 0, 0, 0], ["Rb", "2d", "1/3", "2/3", 0.3477], ["Na", "1b", 0, 0, 0.5], ["Sc", "2d", "1/3", "2/3", 0.8347], ["Cl", "3e", 0.5, 0, 0], ["Cl", "6i", 0.1704, 0.8296, 0.6776]], "relaxed_in": "r²SCAN+rVV10", "starting_structure": "a calculated one from the Alexandria database"}, "values": {"curie_temperature_K": 94, "mean_field_temperature_K": 208, "curie_weiss_temperature_K": 208, "model_keeps_the_order": true, "magnon_bandwidth_meV": 446, "spin_wave_stiffness_meV_Å2": 466, "exchange_stiffness_pJ_per_m": 0.46, "mean_spins_with_what_they_induce_μB": {"Sc": 0.5}, "chief_couplings": [{"pair": "Sc–Sc", "distance_Å": 5.11, "neighbours": 3, "J_meV": 18.8}, {"pair": "Sc–Sc", "distance_Å": 7.26, "neighbours": 3, "J_meV": 0.43}, {"pair": "Sc–Sc", "distance_Å": 7.26, "neighbours": 6, "J_meV": -0.22}, {"pair": "Sc–Sc", "distance_Å": 8.87, "neighbours": 3, "J_meV": -1.1}]}, "ground_state": {"method": "r²SCAN+rVV10", "program": "dft", "energy_above_hull_meV_per_atom": 19, "magnetic_order": "ferromagnetic", "kind_of_order_is_decided_in_this_method": false}, "notes_on_the_results": {"notes": ["An oxide or a halide without a gap is often a false metal, whose couplings can be far from the real crystal's.", "In this calculation it is a metal.", "All of one atom's couplings add up to: Sc +53.8 meV. The model fades them out between 12 and 24 Å, and each sum is of the faded ones, though the chief couplings are given whole.", "In the model this order is stable against every small turn, so no spiral, canting or other order lies lower.", "Moments this small change their size as they turn, which the model leaves out, so the temperatures may be wrong by a factor of two or more.", "The magnons are from linear spin-wave theory without anisotropy. Their stiffness is the geometric mean of three principal values that run from 150 to 830 meV Å². The higher magnons would be broadened by the electrons' spin flips. The model holds these small moments at a fixed size, so its magnons may be far off.", "The response is on a k-mesh of 288 points, with a smearing of 0.1 eV.", "A metal's distant couplings converge slowly. In our test on 142 metals of up to 16 atoms, by the force theorem, a k-mesh 1.5 times as fine, with the couplings faded out by 36 Å, changed the mean-field temperature by a median 1%. It changed those stiffnesses and magnon speeds that we would give as values by a median 3%, and one in ten by over 14%, and it reversed the order's stability against small turns in 9 of the metals.", "The remaining notes are on the crystal's structure and ground state.", "The magnetic order is undecided, since the lowest states are too close to rank with confidence.", "The Sc ions lie on a symmetry axis and, by a rough count from the net moment, may have their d level partly filled. Uniform strains that split it led to no clearly lower state, but no run started from a Jahn–Teller distortion that alternates from ion to ion. So r²SCAN+rVV10 could have missed a gap that needs such a distortion, or an order of the orbitals or charges."]}, "run_times": {"this_property": ["r²SCAN single point (15 atoms, 36 k-points, spin-polarised, light settings): 15 s on 4 vCPUs (Intel Xeon).", "r²SCAN single point with exchange couplings (15 atoms, 288 k-points, spin-polarised): 13 min on 8 vCPUs (Intel Xeon).", "UppASD, classical Heisenberg Monte Carlo temperature scan with the model's ground state and spin waves (2 spins and 292 couplings per cell, supercells of some thousands of spins): 2.5 min on 2 vCPUs (AMD EPYC).", "Together these used 1.9 vCPU-hours."]}}